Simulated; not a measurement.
{"formula": "CsPuVI6", "space_group": "P312", "property": "refractive index and optical absorption", "method": {"name": "r²SCAN+U+rVV10 by independent particles, moved to HSE06's gap, without excitons, local fields, phonons or spin–orbit coupling", "program": "dft", "known_error": "We have no test on magnets, and in our tests on 54 other crystals with direct gaps over 1.2 eV, it missed the refractive index measured below the gap by 3% on average."}, "notes": ["Spin–orbit coupling, which is left out, splits a partly filled f shell, and may change the gap and this spectrum markedly.", "The onsets share the error of HSE06's gap. We have no test on such magnets, and in our tests on four magnetic dioxides of actinides HSE06 missed the measured gap by 0.3 eV on average.", "The remaining notes are on the crystal's structure and ground state.", "A partly filled 5f shell has several states in r²SCAN, and a calculation can end in one that is up to 0.1 eV per atom above the lowest, with another gap and another ranking of the magnetic orders.", "r²SCAN puts the filled 5f levels of plutonium too high and the empty ones too low, so the real gap may be much wider than r²SCAN's, as it was by 1.5 to 2 eV in our tests of three dioxides.", "With spin–orbit coupling a gap in r²SCAN+U+rVV10 is usually too narrow, so it needn't be nearer the real one than the gap without.", "r²SCAN+U+rVV10 can choose the wrong magnetic order, or give one to a crystal that really has none."], "caution": "Some of these results are doubtful; see the notes after them.", "values": {"refractive_index_at_long_wavelengths": 1.86, "electronic_permittivity": 3.44, "refractive_index_at_589_nm": 1.91, "refractive_index_at_589_nm_by_polarisation": {"across c": 1.93, "along c": 1.87}, "birefringence_at_long_wavelengths": 0.047, "birefringence_at_589_nm": 0.067, "abbe_number": null, "onset_of_direct_absorption_at_1_per_μm_eV": 2.7, "onset_above_band_gap_eV": 0.14, "onset_of_direct_absorption_at_10_per_μm_eV": 4.55, "direct_absorption_at_589_nm_per_μm": 0, "efficiency_of_an_ideal_solar_cell_0.5_μm_thick_by_direct_absorption_percent": 6.3}, "structure": {"cell": {"a": 7.612, "c": 8.633}, "sites": [["Cs", "1a", 0, 0, 0], ["Pu", "1d", "1/3", "2/3", 0.5], ["V", "1f", "2/3", "1/3", 0.5], ["I", "6l", 0.3686, 0.0219, 0.6976]], "relaxed_in": "r²SCAN+U+rVV10 (U = 1 eV on V)", "starting_structure": "a calculated one from the Alexandria database"}, "ground_state": {"method": "r²SCAN+U+rVV10", "program": "dft", "energy_above_hull_meV_per_atom": 62, "magnetic_order": "ferromagnetic", "kind_of_order_is_decided_in_this_method": false}, "notes_on_the_results": {"notes": ["Every transition is moved up by 1.51 eV, which makes the least direct gap 2.56 eV, as in HSE06. That is also its band gap.", "The transition across r²SCAN+U+rVV10's least direct gap, at M, is forbidden or nearly so: its Kane energy 2|p|²/m is under 0.01 eV. No transition at that point up to 3.0 eV higher has a mean Kane energy of 1 eV.", "Some polarisation reaches 1 per μm at 2.67 eV, but from 3.47 to 3.73 eV none does, and only at 3.81 eV do they all. By axis, it is first reached at 2.69 eV across c and 3.79 eV along c. In between, the strongest absorption falls back to 0.00 per μm, at 3.62 eV.", "Up to 10 eV, the mean ε₂, smoothed by 0.1 eV, has peaks of 0.34 at 2.9 eV, 1.3 at 4.9 eV, 4.3 at 7.2 eV and 5.1 at 8.5 eV.", "The mean index rises by 0.0634 from 656 to 486 nm, for an Abbe number of 14.4, which doesn't count, since the crystal absorbs at or near those wavelengths.", "Sunlight (AM1.5G) offers 5.5 mA/cm² above the band gap of 2.56 eV, of which a film 500 nm thick on a mirror, with no reflection at its front, absorbs 3.1. With only the radiative loss of a perfect absorber with that gap, a film's efficiency would be 6.3%. That is as uncertain as the absorption near the edge.", "The shift exceeds the gap that it corrects, so the strength of the absorption near the edge is uncertain. Where that absorption is strong, the index is uncertain too, even at long wavelengths. In a magnet one shift for all transitions is crude, and those within an ion's own shell, which colour many such crystals, are missing. Its magnetic order, with its orbitals, has less symmetry than the given structure, and so adds to any difference between polarisations. Domains, or warmth, would average that part out. With Pu, spin–orbit coupling could lower the edge by anything from almost nothing to about 1.2 eV, and no value from this spectrum is corrected for that. If p, d or f levels of Pu and I form a band edge, spin–orbit coupling mixes them, which can brighten a weak or forbidden transition, though not one that parity forbids, and can shrink the spread between polarisations. r²SCAN+U+rVV10 misplaces the f levels of Pu, so the transitions from or to them are unreliable.", "The order of its spins splits polarisations that the given structure makes alike, so the spread of the onsets is unsure, and the birefringence may owe something to that order.", "A weaker band lies below the main absorption, and the onset at 1 per μm may be either's.", "The remaining notes are on the crystal's structure and ground state.", "The ground state's moments on plutonium are the spins alone, without the orbital moments that spin–orbit coupling brings. The real moments on plutonium, and their order, may be quite different, or they may vanish.", "The magnetic order is undecided, since an order that lay near or below parallel spins in rougher runs has no final run on this structure.", "A distortion to a lower symmetry strains the crystal by up to 0.3% and shifts atoms by up to 0.03 Å, which is averaged out in the structure that is given."]}, "run_times": {"this_property": ["HSE06 single point with band energies (9 atoms, 3×3×3 k-mesh, bands at 6 k-points, spin-polarised): 24 min on 16 vCPUs (Intel Xeon).", "HSE06 single point with band energies (9 atoms, 3×3×3 k-mesh, bands at 6 k-points, spin-polarised): 14 min on 32 vCPUs (Intel Xeon).", "PBEsol+U single point, 3 runs (9 atoms, 8 k-points, spin-polarised): 40 s to 3.5 min each on 4 vCPUs (Intel Xeon), summing to 5.8 min.", "PBEsol+U search for the lowest filling of the orbitals (9 atoms, 8 k-points, spin-polarised, light settings): 11 min on 4 vCPUs (Intel Xeon).", "r²SCAN+U+rVV10 single point with independent-particle optics, 2 runs (9 atoms, 90 k-points, spin-polarised): 5.7 min (1 k-point for the optics, 35 empty bands) and 16 min (88 empty bands, k·p interpolation between the k-points) on 16 vCPUs (Intel Xeon).", "Together these used 21 vCPU-hours."]}}